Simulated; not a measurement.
{"formula": "YbFe2Si2", "space_group": "I4/mmm", "property": "plasma frequency and Fermi velocity", "method": {"name": "r²SCAN", "program": "The DFT code and BoltzTraP2 26.3.1", "known_error": "In our tests on 28 metals, its plasma frequencies missed the measured ones by 13% in the median and were mostly too high, most of all in the magnets Fe and FeSn, at 1.7 and 2.6 times the measured."}, "notes": ["BoltzTraP2 interpolated the bands from 264 irreducible k-points. The sums over the Fermi surface are at 300 K, without spin–orbit coupling. The plasma frequency is Drude's, unscreened. All electrons are taken to have one mean free path λ, which isn't calculated. Correlations that make electrons heavier are left out.", "These are the figures of the magnetic order that is given, and can change much with that order.", "The remaining notes are on the crystal's structure and ground state.", "r²SCAN binds trivalent Yb too weakly, by about 0.6 eV for each Yb atom beyond its usual error, and divalent YbCl₂ by 0.4, in our tests against measurement. It also puts Yb's filled 4f levels too high, which narrows the gap of a compound of divalent Yb or closes it.", "r²SCAN can give a metal moments that are too large, or that the real one lacks, and can choose the wrong order."], "caution": "The crystal's structure or ground state is in some doubt; see the notes after the results.", "values": {"plasma_frequency_eV": 3.28, "rms_fermi_velocity_1e5_m_per_s": 2.77, "resistivity_times_mean_free_path_1e-16_ohm_m2": 13.6, "lowest_plasma_frequency_eV": 3.01, "highest_plasma_frequency_eV": 3.42, "resistivity_times_mean_free_path_along_best_axis_1e-16_ohm_m2": 12.9, "resistivity_times_mean_free_path_along_worst_axis_1e-16_ohm_m2": 15.3, "spin_polarisation_of_current_percent": 52}, "structure": {"cell": {"a": 3.824, "c": 10.453}, "sites": [["Yb", "2a", 0, 0, 0], ["Fe", "4d", 0, 0.5, 0.25], ["Si", "4e", 0, 0, 0.3861]], "relaxed_in": "r²SCAN", "starting_structure": "a calculated one from the Materials Project"}, "ground_state": {"method": "r²SCAN", "program": "dft", "energy_above_hull_meV_per_atom": 0, "magnetic_order": "ferromagnetic"}, "notes_on_the_results": {"notes": ["The plasma frequency is 3.42 eV in the ab plane and 3.01 along c, with a root mean square of 3.28.", "The resistivity times λ is 12.9 × 10⁻¹⁶ Ω m² in the ab plane and 15.3 along c, with a harmonic mean of 13.6.", "The mean plasma frequency is 2.86 eV for the majority spin and 1.61 eV for the minority spin, which add in squares. In these sums the two spins have 0.61 and 0.21 states per eV and atom, with root-mean-square velocities of 2.80 and 2.69 × 10⁵ m/s. With one relaxation time, the current's spin polarisation is 52%, in favour of the majority spin.", "The remaining notes are on the crystal's structure and ground state.", "Spin–orbit coupling takes the ground state's density of states at the Fermi level from 0.87 to 1.45 per eV per atom. So large a change may come from a sharp peak, and is then unreliable."]}, "run_times": {"this_property": ["r²SCAN single point with band energies (5 atoms, 1,125 k-points, bands at 89 k-points, spin-polarised): 99 s on 4 vCPUs (AMD EPYC).", "r²SCAN single point with band energies, 2 runs (5 atoms, 1,125 k-points, spin-polarised): 41 s (bands at 320 k-points) and 44 s (bands at 264 k-points) on 16 vCPUs (AMD EPYC).", "BoltzTraP2, band interpolation and Boltzmann transport, 2 runs (5 atoms, 17 bands): 18 s (89 irreducible k-points) and 19 s (264 irreducible k-points) on 4 vCPUs (Intel Xeon).", "Together these used 32 vCPU-minutes."]}}